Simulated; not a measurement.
{"formula": "Ni2SiAs", "space_group": "Pbca", "property": "Bader charges", "method": {"name": "r²SCAN, with Bader's analysis of the density", "program": "our DFT code", "known_error": "In our tests on over 100 crystals, our DFT code's and VASP's mean charges of an element differed by 0.01 e in the median, and by about 0.3 e at most, in perchlorates, where our DFT code's match a calculation with all the electrons."}, "notes": ["Sites are numbered by element in the order of the structure's list, and are given only where an element's atoms differ by 0.05 e or more.", "A Bader charge is not an oxidation state: in a salt it's usually smaller, and in an alloy it also counts how the atoms share the space.", "Our own script averages the atoms' charges, and gives any maximum of the density on a bond between two like atoms of a non-metal or metalloid to those atoms.", "Electrons between the atoms, as in an electride, count as an atom's unless the density has a maximum there."], "values": {"mean_charges_e": {"Ni": -0.16, "Si": 0.49, "As": -0.16}, "charges_of_unlike_sites_e": {"Ni1": -0.22, "Ni2": -0.11}, "mean_basin_volumes_Å3": {"Ni": 11.7, "Si": 12.0, "As": 17.2}}, "structure": {"cell": {"a": 5.063, "b": 13.874, "c": 5.991}, "sites": [["Ni", "8c", 0.0101, 0.0573, 0.1974], ["Ni", "8c", 0.017, 0.6676, 0.6966], ["Si", "8c", 0.1812, 0.0581, 0.5705], ["As", "8c", 0.1837, 0.6819, 0.067]], "relaxed_in": "r²SCAN", "starting_structure": "a calculated one from the Materials Project"}, "ground_state": {"method": "r²SCAN", "program": "our DFT code", "energy_above_hull_meV_per_atom": 46, "magnetic_order": "none"}, "run_times": {"this_property": ["Our DFT code, r²SCAN single point with Bader charges (32 atoms, 210 k-points): 59 s on 16 vCPUs (AMD EPYC)."]}}